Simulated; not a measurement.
{"formula": "Ba2CrTiO6", "space_group": "I4/mmm", "property": "refractive index and optical absorption", "method": {"name": "r²SCAN+U by independent particles, moved to HSE06's gap, without excitons, local fields, phonons or spin–orbit coupling", "program": "dft", "known_error": "Our tests don't cover a spectrum that fails its checks."}, "notes": ["HSE06 can hold up moments and open a false gap in a compound that is really a metal, as many with one d electron or a mixed valence are.", "The remaining notes are on the crystal's structure and ground state.", "r²SCAN+U can choose the wrong magnetic order, or give one to a crystal that really has none.", "With a U, an order of the d orbitals can distort a crystal far more than it really does."], "caution": "Some of these results are doubtful; see the notes after them.", "structure": {"cell": {"a": 5.572, "c": 8.002}, "sites": [["Ba", "4d", 0, 0.5, 0.25], ["Cr", "2a", 0, 0, 0], ["Ti", "2b", 0, 0, 0.5], ["O", "4e", 0, 0, 0.2544], ["O", "8h", 0.2444, 0.2444, 0]], "relaxed_in": "r²SCAN+U (U = 1 eV on Cr and 1.4 eV on Ti)", "starting_structure": "a calculated one from the Alexandria database"}, "values": {"refractive_index_at_589_nm": null, "onset_of_direct_absorption_at_1_per_μm_eV": null}, "ground_state": {"method": "r²SCAN+U", "program": "dft", "energy_above_hull_meV_per_atom": 63, "magnetic_order": "antiferromagnetic"}, "notes_on_the_results": {"notes": ["The unshifted direct gap is under 0.15 eV. The dipoles grow as one over that gap, and a shift doesn't shrink them, so the absorption near the edge can be far too high. So none of the figures in these notes is given as a value.", "Optical spectrum by independent particles, in the DFT code with r²SCAN+U, without excitons, local fields, phonons or spin–orbit coupling. Every transition is moved up by 1.31 eV, which makes the least direct gap 1.37 eV, as in HSE06. That is also its band gap.", "The transition across r²SCAN+U's least direct gap is forbidden or nearly so: its Kane energy 2|p|²/m is under 0.01 eV. The first one at that point whose mean Kane energy is 1 eV or more lies 2.50 eV higher.", "Averaged over polarisations, absorption reaches 1 per μm (10⁴ cm⁻¹) at 1.77 eV, which is 0.39 eV above the band gap of 1.37 eV, and 10 per μm at 2.83 eV. At 589 nm (2.10 eV) it is 5.0 per μm. Direct absorption that is under 1 per μm, but can still matter in a thick piece, begins at the least direct gap of 1.37 eV.", "Some polarisation reaches 1 per μm at 1.75 eV, and at 3.19 eV all of them do, a spread of 1.44 eV. By axis, it is first reached at 1.75 eV across c and 3.19 eV along c.", "Up to 8 eV, the mean ε₂, smoothed by 0.1 eV, has peaks of 3.0 at 3.2 eV, 8.5 at 5.7 eV and 4.0 at 7.2 eV.", "With the ions held, the mean permittivity is 5.91 in the static limit, for a long-wave index of 2.43 and a birefringence of 0.188. At 589 nm the mean refractive index is 2.72 (2.87 across c and 2.40 along c), with a birefringence of 0.468. That photon's energy lies above the direct gap, so the index there is the real part of a complex one, and can change fast with the wavelength. The mean index rises by 0.0226 from 656 to 486 nm, for an Abbe number of 76.2, which doesn't count, since the crystal absorbs at or near those wavelengths.", "Sunlight (AM1.5G) offers 33.9 mA/cm² above the band gap of 1.37 eV, of which a film 500 nm thick on a mirror, with no reflection at its front, absorbs 20.8. With only the radiative loss of a perfect absorber with that gap, the film's efficiency would be 20.4%.", "The shift exceeds the gap that it corrects, so the strength of the absorption near the edge is uncertain. In a magnet one shift for all transitions is crude, and those within an ion's own shell, which colour many such crystals, are missing.", "The remaining notes are on the crystal's structure and ground state.", "The crystal's structure is within 0.1 Å of space group Fm-3m.", "The crystal's relaxation began in space group Fm-3m with 10 atoms in the primitive cell, and didn't keep that symmetry.", "Against the structure on which the magnetic orders were first compared, the lowest one's relaxation strains the crystal by up to 1.1% and shifts atoms by up to 0.05 Å.", "In our tests on oxides of tetravalent or pentavalent Cr, so narrow a gap in r²SCAN with a U was typically a quarter of HSE06's. So it may be several times too narrow, though the only one that we could set against measurement was too wide."]}, "run_times": {"this_property": ["HSE06 single point with band energies (20 atoms, 36 k-points, bands at 7 k-points, spin-polarised): 26 s on 16 vCPUs (AMD EPYC).", "r²SCAN+U single point with independent-particle optics (20 atoms, 392 k-points, 98-point k-mesh for the optics, 178 bands, k·p interpolation between the k-points, spin-polarised): 1.9 min on 16 vCPUs (Intel Xeon).", "r²SCAN+U single point with independent-particle optics (20 atoms, 392 k-points, 1 k-point for the optics, 64 empty bands, spin-polarised): 2.2 min on 16 vCPUs (Intel Xeon).", "Together these used 73 vCPU-minutes."]}}